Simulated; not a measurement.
{"formula": "CrWF6", "space_group": "R-3", "property": "refractive index and optical absorption", "method": {"name": "r²SCAN+U by independent particles, moved to HSE06's gap, without excitons, local fields, phonons or spin–orbit coupling", "program": "dft", "known_error": "We have no test on magnets, and in our tests on 54 other crystals with direct gaps over 1.2 eV, it missed the refractive index measured below the gap by 3% on average."}, "notes": ["In a magnet one shift for all transitions is crude, and those within an ion's own shell, which colour many such crystals, are missing. If p, d or f levels of W form a band edge, spin–orbit coupling mixes them, which can brighten a weak or forbidden transition, though not one that parity forbids.", "Spin–orbit coupling, which is left out, may change the gap and this spectrum.", "The onsets share the error of HSE06's gap. In our tests on 44 magnetic insulators of 3d metals, HSE06 missed the measured gap, mostly an edge of absorption, by 0.7 eV on average, and was usually too wide.", "Coordinates of k are in the reciprocal axes of the conventional cell.", "The remaining notes are on the crystal's structure and ground state.", "The gap in r²SCAN+U may be too narrow, but a U on Mo or W can also open a gap in a crystal that is really a metal.", "The magnetic orders were compared without spin–orbit coupling, which is strong on W, and can change which is lowest.", "r²SCAN+U can choose the wrong magnetic order, or give one to a crystal that really has none."], "caution": "The crystal's structure or ground state is in some doubt; see the notes after the results.", "values": {"refractive_index_at_long_wavelengths": 1.68, "electronic_permittivity": 2.83, "refractive_index_at_589_nm": 1.73, "refractive_index_at_589_nm_by_polarisation": {"across c": 1.72, "along c": 1.75}, "birefringence_at_long_wavelengths": 0.024, "birefringence_at_589_nm": 0.033, "abbe_number": null, "onset_of_direct_absorption_at_1_per_μm_eV": 3.32, "onset_above_band_gap_eV": 1.08, "onset_of_direct_absorption_at_10_per_μm_eV": 3.42, "direct_absorption_at_589_nm_per_μm": 0, "efficiency_of_an_ideal_solar_cell_0.5_μm_thick_by_direct_absorption_percent": 1.3}, "structure": {"cell": {"a": 5.065, "c": 13.953}, "sites": [["Cr", "3a", 0, 0, 0], ["W", "3b", 0, 0, 0.5], ["F", "18f", 0.0159, 0.3715, 0.7463]], "relaxed_in": "r²SCAN+U (U = 1 eV on Cr and 3 eV on W)", "starting_structure": "a calculated one from the Open Quantum Materials Database"}, "ground_state": {"method": "r²SCAN+U", "program": "dft", "energy_above_hull_meV_per_atom": 0, "magnetic_order": "ferrimagnetic", "kind_of_order_is_decided_in_this_method": false}, "notes_on_the_results": {"notes": ["Every transition is moved down by 0.08 eV, which makes the least direct gap 3.31 eV, as in HSE06. The band gap in HSE06 is 2.25 eV, and without a phonon or the flip of a spin nothing is absorbed between the two.", "The transition across r²SCAN+U's least direct gap, at a point near k = (0.26, −0.25, 0.6), is weak: its Kane energy 2|p|²/m is 0.05 eV, as a mean over polarisations (0.05 across c and 0.07 along c). No transition at that point up to 3.0 eV higher has a mean Kane energy of 1 eV.", "Up to 10 eV, the mean ε₂, smoothed by 0.1 eV, has 5 peaks, of which the lowest in energy and the most prominent are 2.3 at 3.6 eV, 2.0 at 4.1 eV, 1.6 at 6.9 eV and 2.9 at 8.4 eV.", "The mean index rises by 0.0502 from 656 to 486 nm, for an Abbe number of 14.6, which doesn't count, since with the flip of a spin the crystal could absorb some of that light across its band gap.", "Sunlight (AM1.5G) offers 9.8 mA/cm² above the band gap of 2.25 eV, of which a film 500 nm thick on a mirror, with no reflection at its front, absorbs 0.8 by direct transitions. With only the radiative loss of a perfect absorber with that gap, a film's efficiency would be 1.3%.", "The remaining notes are on the crystal's structure and ground state.", "The crystal's relaxation began in space group P-1 with 8 atoms in the primitive cell, and ended within 0.03 Å of the higher symmetry of space group R-3.", "The magnetic order is undecided, since the lowest states are too close to rank with confidence."]}, "run_times": {"this_property": ["HSE06 single point with band energies (8 atoms, 4×4×4 k-mesh, bands at 3 k-points, spin-polarised): 13 s on 16 vCPUs (AMD EPYC).", "PBEsol+U single point (8 atoms, 3×3×3 k-mesh, spin-polarised): 4 s on 4 vCPUs (AMD EPYC).", "HSE06 single point (8 atoms, 4×4×4 k-mesh, spin-polarised): 13 s on 16 vCPUs (AMD EPYC).", "r²SCAN+U single point with independent-particle optics, 2 runs (8 atoms, 448 k-points, spin-polarised): 23 s (1 k-point for the optics, 23 empty bands) and 3.9 min (34 empty bands, k·p interpolation between the k-points) on 16 vCPUs (AMD EPYC).", "Together these used 76 vCPU-minutes."]}}